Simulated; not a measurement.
{"formula": "CuAl2CrTi2S8", "space_group": "Cm", "property": "Bader charges", "method": {"name": "r²SCAN, with Bader's analysis of the density", "program": "our DFT code", "known_error": "In our tests on over 100 crystals, our DFT code's and VASP's mean charges of an element differed by 0.01 e in the median, and by about 0.3 e at most, in perchlorates, where our DFT code's match a calculation with all the electrons."}, "notes": ["Sites are numbered by element in the order of the structure's list, and are given only where an element's atoms differ by 0.05 e or more.", "A Bader charge is not an oxidation state: in a salt it's usually smaller, and in an alloy it also counts how the atoms share the space.", "Our own script averages the atoms' charges, and gives any maximum of the density on a bond between two like atoms of a non-metal or metalloid to those atoms.", "Electrons between the atoms, as in an electride, count as an atom's unless the density has a maximum there.", "The remaining notes are on the crystal's structure and ground state.", "r²SCAN can give a metal moments that are too large, or that the real one lacks, and can choose the wrong order."], "caution": "The crystal's structure or ground state is in some doubt; see the notes after the results.", "structure": {"cell": {"a": 12.232, "b": 6.979, "c": 7.165, "beta": 124.82}, "sites": [["Cu", "2a", 0, 0, 0], ["Al", "2a", 0.2568, 0, 0.7612], ["Al", "2a", 0.6233, 0, 0.8801], ["Cr", "2a", 0.6273, 0, 0.3699], ["Ti", "4b", 0.3657, 0.2808, 0.3686], ["S", "2a", 0.3811, 0, 0.6169], ["S", "2a", 0.3822, 0, 0.1485], ["S", "2a", 0.8608, 0, 0.1102], ["S", "2a", 0.8636, 0, 0.6192], ["S", "4b", 0.1174, 0.2619, 0.6189], ["S", "4b", 0.1265, 0.2668, 0.1263]], "relaxed_in": "r²SCAN", "starting_structure": "a calculated one from the Materials Project"}, "values": {"mean_charges_e": {"Cu": 0.59, "Al": 2.34, "Cr": 1.4, "Ti": 1.72, "S": -1.26}, "charges_of_unlike_sites_e": {"S1": -1.44, "S2": -1.29, "S3": -1.23, "S4": -1.06, "S5": -1.38, "S6": -1.16}, "mean_basin_volumes_Å3": {"Cu": 13.5, "Al": 5.2, "Cr": 9.8, "Ti": 9.6, "S": 24.8}}, "ground_state": {"method": "r²SCAN", "program": "our DFT code", "energy_above_hull_meV_per_atom": 28, "magnetic_order": "antiferromagnetic"}, "notes_on_the_results": {"notes": ["The remaining notes are on the crystal's structure and ground state.", "The ground state's bands, in r²SCAN, touch or overlap only slightly, and that functional can close a real gap."]}, "run_times": {"this_property": ["Our DFT code, r²SCAN single point with Bader charges (28 atoms, 192 k-points, spin-polarised): 6.0 min on 16 vCPUs (AMD EPYC)."]}}